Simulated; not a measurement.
{"formula": "VWO4", "space_group": "Pbcn", "property": "relaxed structure and formation energy", "method": {"name": "r²SCAN+U (U = 1 eV on V and 3 eV on W)", "program": "dft", "known_error": "On oxides and halides with a U in our tests, it missed measured formation enthalpies by 0.03 eV per atom and volumes by 1% on average. Its competing phases and elements may have used any of our builds. Put on one zero, their energies agreed within 0.13 meV per atom in nine of ten, but about one magnetic run in fifty ended in another state."}, "notes": ["A learned potential took the relaxation's first steps, and DFT finished it. No distortion of lower symmetry was looked for, except any that an order of spins or orbitals brings, so the crystal may be unstable against one.", "The values with spin–orbit coupling rest on a further run, with no atom moved and the spins started along c. All the others leave it out.", "The hull is built from a list of measured and predicted phases of these elements, in the same method. Most of those were relaxed by a learned potential and then loosely by DFT, which in a few left the potential's cell as it was.", "The energies of the metals with a U, and of O₂, F₂ and Cl₂, each have a shift that is fitted to measured formation enthalpies.", "A label such as O1 counts that element's sites, in the structure's order.", "The formation energy is relative to V's fitted energy, W's fitted energy and O₂'s fitted energy.", "The formation energy isn't corrected for spin–orbit coupling.", "The magnetic orders were compared without spin–orbit coupling, which is strong on W, and can change which is lowest.", "r²SCAN+U can choose the wrong magnetic order, or give one to a crystal that really has none."], "caution": "Some of these results are doubtful; see the notes after them.", "structure": {"cell": {"a": 4.505, "b": 11.538, "c": 4.902}, "sites": [["V", "4c", 0, 0.0633, 0.25], ["W", "4c", 0, 0.322, 0.25], ["O", "8d", 0.232, 0.1918, 0.0752], ["O", "8d", 0.247, 0.0658, 0.5804]], "relaxed_in": "r²SCAN+U (U = 1 eV on V and 3 eV on W)", "before_relaxation": {"source": "a calculated one from the Materials Project", "space_group": "Pbcn", "cell": {"a": 4.58, "b": 11.982, "c": 4.912}, "sites": [["V", "4c", 0, 0.0636, 0.25], ["W", "4c", 0, 0.3243, 0.25], ["O", "8d", 0.2298, 0.1924, 0.0681], ["O", "8d", 0.2446, 0.061, 0.5904]]}}, "values": {"formation_energy_eV_per_atom": -2.282, "energy_above_hull_meV_per_atom": 51, "band_gap_eV": 0.0, "states_at_fermi_level_per_eV_per_atom": 0.06, "unenhanced_sommerfeld_coefficient_mJ_per_K2_per_mol_of_atoms": 0.13, "density_g_per_cm3": 7.79, "volume_Å3_per_atom": 10.62, "magnetic_order": "ferromagnetic", "kind_of_order_is_decided_in_this_method": true, "net_moment_μB_per_formula_unit": 3.0, "band_gap_with_spin_orbit_eV": 0.0, "states_at_fermi_level_with_spin_orbit_per_eV_per_atom": 0.05, "dimensions_of_bonding": 3, "is_polar": false, "nearest_neighbours_Å": {"W–O": 1.91, "V–O": 1.97}, "neighbours": {"V": "6 O (2 at 1.97, 2 at 2.01 and 2 at 2.04 Å) [VO₆ octahedron, angles 85 to 95°]", "W": "6 O (2 at 1.91, 2 at 2.01 and 2 at 2.02 Å) [WO₆ octahedron, angles 84 to 95°]", "O1": "1 V at 2.01 Å and 2 W at 2.01 and 2.02 Å", "O2": "1 W at 1.91 Å and 2 V at 1.97 and 2.04 Å"}, "shortest_distances_of_other_pairs_Å": {"V–V": 2.85, "V–W": 2.98, "W–W": 3.72}, "lowest_mixture_of_other_formulas": [{"formula": "V2WO6", "space_group": "P4_2/mnm", "share_of_atoms": 0.75, "formation_energy_eV_per_atom": -2.421, "structure_is_from": "the Materials Project"}, {"formula": "WO2", "space_group": "P4_2/mnm", "share_of_atoms": 0.25, "formation_energy_eV_per_atom": -1.988, "structure_is_from": "the Materials Project"}], "energy_above_that_mixture_meV_per_atom": 31}, "notes_on_the_results": {"notes": ["The states at the Fermi level are averaged over about 0.1 eV. Its bands overlap so little that this average may be what gives it most of them, so they and the Sommerfeld coefficient are only rough.", "Through its 6 O, V shares edges with 2 V and 1 W, and corners with 6 W. Through its 6 O, W shares an edge with 1 V, and corners with 6 V and 4 W (W–O–W 135°).", "The crystal lies 51 meV per atom above another structure of this formula, one built by analogy with a form of CrWO₄, in space group Cmmm. That structure has a formation energy of −2.332 eV per atom and 10.9 Å³ per atom, and is listed with 6 atoms in its primitive cell. On its own mesh of k-points, that structure's gap is 0.3 eV in r²SCAN+U (a full calculation may find another magnetic order, and a gap that differs by about 1 eV).", "Occupations of the d shells' natural orbitals, out of 1 for each spin, with U = 1 eV on V and 3 eV on W: V, majority 0.94, 0.92, 0.29, 0.25 × 2 and minority 0.21, 0.20, 0.09, 0.08, 0.07; W, majority 0.89, 0.41, 0.39, 0.38, 0.33 and minority 0.35, 0.33, 0.24, 0.21, 0.19.", "The electrons with a U may settle in several states, and this is the lowest that a search found in this cell.", "It has no gap, as the valence and conduction bands overlap, by at least 0.12 eV.", "With spin–orbit coupling it has no gap, as the valence and conduction bands, of both spins together, overlap by at least 0.07 eV. Without it there is none, as they overlap by at least 0.12 eV. The two overlaps come from different k-points, so a change in them needn't all be the coupling's.", "The crystal comes out as a metal with its U, which suits insulators: a U favours moments, and an order of charges or orbitals that would open a gap can be missed."]}, "run_times": {"relaxation_and_ground_state": ["The learned potential PET-OMat, first guess at the structure, which DFT may not use (24 atoms): 11 s on 4 vCPUs (Intel Xeon).", "r²SCAN+U single point, 6 runs: from 8 s (24 atoms, 24 k-points, spin-polarised, light settings) to 3.9 min (48 atoms, 84 k-points, spin-polarised) on 4 vCPUs, summing to 6.4 min.", "r²SCAN+U single point, 25 runs (spin-polarised): from 10 s (24 atoms, 100 k-points, light settings) to 50 s (48 atoms, 75 k-points, light settings) on 16 vCPUs (AMD EPYC), summing to 11 min.", "r²SCAN+U single point, 2 runs (spin-polarised): 4 s (24 atoms, 336 k-points) and 5 s (48 atoms, 84 k-points) on one H100 GPU.", "r²SCAN+U search for the lowest filling of the orbitals, 2 runs (24 atoms, 12 k-points, spin-polarised, light settings): 33 s to 15 min each on 4 vCPUs (Intel Xeon).", "r²SCAN+U relaxation, 3 runs (spin-polarised): from 34 s (24 atoms, 168 k-points, 8 steps) to 4.1 min (48 atoms, 40 k-points, 13 steps) on 16 vCPUs (AMD EPYC), summing to 5.2 min.", "r²SCAN+U relaxation (48 atoms, 40 k-points, spin-polarised, 17 steps): 12 s on one H100 GPU.", "r²SCAN+U single point with band energies, 3 runs (24 atoms, 336 k-points, spin-polarised): from 20 s (bands at 44 k-points) to 36 s (bands at 186 k-points) on 16 vCPUs (AMD EPYC), summing to 76 s.", "r²SCAN+U single point with band energies (24 atoms, 336 k-points, bands at 35 k-points, spin-polarised): 4 s on one H100 GPU.", "r²SCAN+U single point with density of states (24 atoms, 108 k-points, 864-point k-mesh for the density of states, spin-polarised): 94 s on 4 vCPUs (Intel Xeon 6975P-C).", "r²SCAN+U+SOC single point with density of states (24 atoms, 108 k-points, 864-point k-mesh for the density of states): 6.8 min on 16 vCPUs (AMD EPYC).", "r²SCAN+U+SOC single point with band energies (24 atoms, 108 k-points, bands at 20 k-points): 3.9 min on 16 vCPUs (Intel Xeon).", "Together these used 9.2 vCPU-hours and 25 s of an H100."]}}